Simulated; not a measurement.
{"material": "amorphous SiO₂/largely crystalline HfO₂ with an oxide layer of 75% Dy and 25% Ca", "family": "dipole layers between amorphous silica and largely crystalline hafnia", "design": {"dopant": "Ca", "codopant": "Dy", "share": 75}, "added_cations_1e14_per_cm2": {"Ca": 1.81, "Dy": 5.44}, "method": "Learned potentials made this structure. NEP89 quenched the two films, and PET-MAD relaxed them, and then, with every mass set to 25 u, melted the middle of the stack at 5000 K, held it at 3200 K for 4.5 ps, cooled it to 1400 K in 9 ps and then to 100 K, and relaxed it. r²SCAN in our DFT code at 500 eV (PAW, Γ point, dipole correction) then relaxed it for up to 12 steps, towards 0.12 eV/Å. Atoms tagged 0 stayed where the potentials put them, and those tagged 2 moved as one body. The undoped stacks' and crystalline oxides' values were calculated beforehand in our DFT code, with the same PAW files. A threshold shift is the vacuum step of a blank, which is the same stack with a layer of HfO₂, less this stack's. The learned potential is poor for open 4f shells, so it melted Y in place of Dy, and only the DFT relaxation tells the two apart. There Dy is trivalent, with its 4f electrons held in the core, so their levels are left out of the gap.", "check_against_measurements": "This method missed its check: for six elements, differences between mean shifts were 0.32 V off, where 0.25 was allowed and predicting no change gives 0.44. That supports a large change's direction, and not its size. The other quantities are unchecked. No measured shift was compared for Ca. Measured with Dy alone, in other stacks: about −0.25 V from a 1 nm cap, of which an unknown share reached the interface (Van Elshocht et al., Journal of Vacuum Science and Technology B 27, 209, 2009).", "limits": "There is no silicon channel, gate metal or fixed charge, and the layer was put at the interface by hand. The potentials have no explicit long-range electrostatics. PET-MAD's energies favour large dipoles more than r²SCAN's do, so it probably exaggerates differences between layers. The slab's free faces can set its gap. The melt's height is fixed by an assumed volume for each oxide, which the added thickness mostly repeats.", "note": "This is one small glass. Its step scatters from glass to glass by 0.6 to 1.2 V, depending on the layer, so only the mean of many is a prediction. A state's shares are as our DFT code divides it among the atoms, and another division would give other shares.", "caution": "Some of these results are doubtful; see the notes after them.", "zero_of_the_shifts": "The blank only adds HfO₂ to HfO₂, which should shift nothing, yet its vacuum step lies 0.26 ± 0.05 V from that of the stack with no layer, for an unknown cause. So the zero of these shifts is unsure by about that much, and those from the blank were mostly more negative than the measured ones.", "threshold_shift_of_all_cells_V": {"mean": -0.595, "standard_error": 0.078, "cells": 128, "mean_from_the_stack_with_no_layer": -0.33}, "r2SCAN": {"vacuum_step_hafnia_less_silica_eV": -0.919, "slab_gap_eV": 4.211, "highest_filled_state_shares": {"Si": 0.0, "O": 0.95, "Hf": 0.05, "Dy": 0.0, "Ca": 0.0}, "lowest_empty_state_shares": {"Si": 0.0, "O": 0.39, "Hf": 0.61, "Dy": 0.0, "Ca": 0.0}, "threshold_shift_V": -0.477, "largest_force_left_eV_per_angstrom": 0.108, "dopants": {"Ca": {"effective_coordination_number": 3.75, "oxygen_bond_angstrom": 2.249, "share_of_its_oxygens_on_Si": 0.5, "share_of_its_oxygens_on_Hf": 0.38}, "Dy": {"effective_coordination_number": 4.81, "oxygen_bond_angstrom": 2.247, "share_of_its_oxygens_on_Si": 0.33, "share_of_its_oxygens_on_Hf": 0.52}}, "Si_O_Si_bridges": 46, "oxygens_on_one_Si": 5, "O_O_bonds": 0}, "structure_from_the_learned_potentials": {"cell_angstrom": [10.5, 10.5, 29.0], "elements": "Si O O Si O O O O O O O O O O Si O O O O Si O Si O Si O O O Si O O Si O Si Si O O O O O Si O O Si Si Si Si Si O O O O O O Si Si O O O Si Si Si Si O O O O O O Si Si O O O O Hf O O Hf Hf O O Hf O O O O O Hf Hf O O Hf Hf O O Hf O O O O O Hf O O O Hf Hf Hf O O Hf O O O Hf O O O O O O O O Hf O Hf Hf Hf Hf O O O O O O O O Hf Hf Hf Hf O O O O O O O Dy O O O Ca O Dy O Dy Dy O Dy O Ca Dy", "tags": "1001111100110100100000001010110110011001000101000001100100111100111110012212212222211111122211212111212122211212122211221122112121112212122211111111111111111111111", "positions_angstrom": [[5.79, 5.5, 9.901], [6.033, 1.217, 6.32], [3.886, 8.082, 8.636], [3.402, 5.077, 12.098], [1.056, 1.373, 11.799], [0.419, 6.767, 11.983], [9.901, 0.196, 10.152], [6.951, 4.412, 10.226], [4.447, 2.524, 8.047], [1.002, 2.716, 5.283], [2.89, 3.436, 12.096], [7.198, 8.349, 12.326], [8.086, 0.843, 8.006], [1.522, 7.956, 9.786], [3.244, 1.565, 8.576], [6.092, 9.52, 7.852], [2.636, 6.235, 11.32], [9.304, 9.105, 8.055], [6.905, 5.936, 6.049], [1.547, 9.244, 5.887], [5.449, 5.414, 8.299], [9.769, 4.477, 8.516], [0.288, 3.91, 7.416], [2.596, 6.413, 6.01], [9.69, 9.836, 16.061], [10.462, 9.365, 5.608], [7.672, 9.401, 10.011], [6.982, 0.121, 7.022], [3.602, 5.302, 13.658], [4.737, 4.913, 11.058], [2.14, 1.703, 5.898], [9.157, 4.696, 11.656], [4.139, 9.803, 11.784], [4.805, 9.402, 8.823], [7.857, 9.764, 5.954], [9.082, 3.281, 9.341], [3.15, 8.56, 11.918], [8.753, 5.523, 7.826], [1.642, 5.239, 5.412], [2.496, 1.987, 11.5], [5.622, 3.816, 6.148], [9.032, 7.354, 5.991], [8.516, 5.862, 6.262], [7.458, 7.982, 10.772], [4.952, 2.414, 6.496], [0.099, 0.026, 11.636], [9.152, 8.893, 6.42], [4.192, 6.049, 5.991], [2.104, 0.169, 5.346], [2.278, 7.878, 5.305], [9.487, 4.816, 5.401], [2.71, 2.156, 9.928], [0.876, 9.134, 11.93], [5.515, 5.344, 6.663], [2.284, 7.912, 8.387], [5.049, 9.683, 10.433], [2.138, 6.531, 7.565], [2.01, 1.713, 7.534], [8.762, 10.209, 9.099], [1.75, 7.685, 11.391], [9.906, 6.01, 10.998], [8.307, 3.647, 10.719], [3.814, 0.082, 8.414], [1.738, 9.137, 7.491], [0.049, 5.397, 9.632], [9.68, 0.054, 12.946], [6.229, 7.041, 10.215], [3.66, 0.889, 11.906], [6.468, 9.04, 13.586], [0.465, 4.179, 5.826], [3.65, 2.209, 5.549], [5.049, 9.717, 13.134], [7.238, 10.114, 23.65], [1.99, 3.103, 23.668], [7.43, 8.328, 19.602], [1.99, 10.108, 23.656], [4.433, 6.6, 23.717], [1.929, 8.315, 19.607], [5.862, 3.103, 22.176], [9.677, 3.107, 23.714], [7.237, 3.11, 23.644], [0.617, 10.108, 22.184], [9.679, 6.61, 23.708], [1.314, 3.132, 19.85], [6.113, 10.093, 20.071], [5.95, 8.365, 18.055], [3.754, 1.647, 18.617], [5.111, 3.152, 18.13], [7.719, 4.753, 19.559], [1.989, 6.61, 23.666], [4.433, 3.098, 23.712], [0.619, 3.11, 22.193], [2.026, 5.04, 19.473], [8.664, 8.418, 17.976], [10.002, 4.858, 21.898], [4.952, 10.268, 18.403], [2.026, 8.356, 21.704], [0.791, 10.136, 20.035], [1.336, 3.259, 16.035], [1.262, 5.545, 17.682], [7.274, 8.358, 21.699], [9.97, 6.594, 17.841], [10.0, 8.359, 21.892], [3.31, 6.862, 19.459], [2.029, 4.86, 21.711], [8.532, 8.358, 23.281], [3.282, 1.351, 23.289], [7.712, 1.445, 19.6], [6.113, 6.635, 20.058], [7.276, 4.866, 21.695], [2.04, 1.24, 19.555], [4.432, 10.1, 23.714], [8.633, 6.561, 19.528], [9.679, 10.108, 23.707], [8.529, 1.358, 23.278], [7.272, 1.359, 21.692], [3.258, 9.812, 19.334], [0.763, 8.362, 18.0], [10.001, 1.361, 21.894], [4.746, 1.351, 21.892], [4.469, 10.272, 16.445], [6.115, 3.079, 20.001], [4.751, 4.854, 21.901], [3.281, 8.35, 23.29], [8.624, 10.109, 19.704], [4.923, 6.423, 18.322], [8.529, 4.858, 23.281], [9.997, 10.093, 18.071], [5.863, 10.104, 22.182], [1.142, 0.999, 17.755], [9.106, 1.464, 18.002], [9.426, 6.918, 15.969], [2.026, 1.363, 21.704], [4.749, 8.352, 21.899], [6.313, 4.878, 17.997], [7.239, 6.609, 23.66], [4.469, 2.789, 16.278], [0.62, 6.609, 22.189], [5.868, 6.604, 22.186], [3.284, 4.851, 23.294], [10.023, 2.99, 16.968], [2.216, 10.23, 14.872], [6.051, 7.972, 14.719], [6.332, 1.34, 17.986], [9.199, 4.621, 17.862], [8.696, 3.109, 20.012], [7.367, 10.116, 14.404], [7.885, 2.362, 11.535], [3.788, 8.525, 15.163], [1.913, 7.416, 14.885], [6.344, 2.205, 13.741], [0.788, 6.585, 20.083], [6.064, 1.312, 15.64], [4.032, 6.734, 16.561], [2.483, 5.435, 15.616], [3.777, 4.571, 18.596], [7.925, 8.408, 15.997], [0.515, 9.049, 14.461], [8.95, 2.66, 15.442], [8.39, 1.691, 13.619], [8.772, 7.095, 10.599], [5.593, 2.731, 11.901], [2.651, 1.462, 16.166]]}, "structure_after_r2SCAN": {"cell_angstrom": [10.5, 10.5, 29.0], "elements": "Si O O Si O O O O O O O O O O Si O O O O Si O Si O Si O O O Si O O Si O Si Si O O O O O Si O O Si Si Si Si Si O O O O O O Si Si O O O Si Si Si Si O O O O O O Si Si O O O O Hf O O Hf Hf O O Hf O O O O O Hf Hf O O Hf Hf O O Hf O O O O O Hf O O O Hf Hf Hf O O Hf O O O Hf O O O O O O O O Hf O Hf Hf Hf Hf O O O O O O O O Hf Hf Hf Hf O O O O O O O Dy O O O Ca O Dy O Dy Dy O Dy O Ca Dy", "tags": "1001111100110100100000001010110110011001000101000001100100111100111110012212212222211111122211212111212122211212122211221122112121112212122211111111111111111111111", "positions_angstrom": [[5.77, 5.513, 9.895], [6.033, 1.217, 6.32], [3.886, 8.082, 8.636], [3.355, 5.054, 12.055], [0.951, 1.422, 11.81], [0.334, 6.854, 11.97], [9.915, 0.2, 10.114], [6.919, 4.418, 10.255], [4.447, 2.524, 8.047], [1.002, 2.716, 5.283], [2.86, 3.407, 12.068], [7.148, 8.326, 12.282], [8.086, 0.843, 8.006], [1.519, 7.95, 9.777], [3.244, 1.565, 8.576], [6.092, 9.52, 7.852], [2.503, 6.163, 11.301], [9.304, 9.105, 8.055], [6.905, 5.936, 6.049], [1.547, 9.244, 5.887], [5.449, 5.414, 8.299], [9.769, 4.477, 8.516], [0.288, 3.91, 7.416], [2.596, 6.413, 6.01], [9.501, 9.866, 15.942], [10.462, 9.365, 5.608], [7.656, 9.428, 10.002], [6.982, 0.121, 7.022], [3.605, 5.295, 13.598], [4.673, 4.93, 10.992], [2.14, 1.703, 5.898], [9.137, 4.732, 11.643], [4.07, 9.759, 11.764], [4.805, 9.402, 8.823], [7.857, 9.764, 5.954], [9.06, 3.297, 9.335], [3.173, 8.444, 11.939], [8.753, 5.523, 7.826], [1.642, 5.239, 5.412], [2.419, 1.964, 11.493], [5.622, 3.816, 6.148], [9.032, 7.354, 5.991], [8.516, 5.862, 6.262], [7.437, 7.992, 10.731], [4.952, 2.414, 6.496], [0.07, 0.018, 11.617], [9.152, 8.893, 6.42], [4.192, 6.049, 5.991], [2.104, 0.169, 5.346], [2.278, 7.878, 5.305], [9.487, 4.816, 5.401], [2.685, 2.128, 9.927], [0.951, 9.192, 11.869], [5.515, 5.344, 6.663], [2.284, 7.912, 8.387], [5.017, 9.675, 10.435], [2.138, 6.531, 7.565], [2.01, 1.713, 7.534], [8.762, 10.216, 9.09], [1.72, 7.676, 11.386], [9.877, 6.039, 10.971], [8.302, 3.668, 10.722], [3.814, 0.082, 8.414], [1.738, 9.137, 7.491], [0.048, 5.403, 9.627], [9.58, -0.06, 12.864], [6.203, 7.058, 10.179], [3.514, 0.803, 11.888], [6.378, 8.995, 13.524], [0.465, 4.179, 5.826], [3.65, 2.209, 5.549], [4.985, 9.73, 13.102], [7.082, 10.123, 23.452], [1.834, 3.112, 23.47], [7.285, 8.339, 19.427], [1.834, 10.117, 23.457], [4.277, 6.609, 23.518], [1.8, 8.326, 19.413], [5.706, 3.112, 21.978], [9.521, 3.116, 23.516], [7.081, 3.12, 23.446], [0.461, 10.118, 21.986], [9.523, 6.62, 23.509], [1.187, 3.136, 19.646], [5.95, 10.093, 19.873], [5.869, 8.368, 17.835], [3.622, 1.647, 18.424], [4.965, 3.151, 17.892], [7.556, 4.767, 19.363], [1.834, 6.62, 23.468], [4.277, 3.107, 23.513], [0.463, 3.119, 21.995], [1.894, 5.046, 19.28], [8.592, 8.41, 17.879], [9.846, 4.867, 21.7], [4.809, 10.272, 18.202], [1.87, 8.365, 21.506], [0.647, 10.137, 19.842], [1.219, 3.235, 15.868], [1.109, 5.512, 17.499], [7.118, 8.367, 21.501], [9.851, 6.615, 17.703], [9.845, 8.368, 21.694], [3.165, 6.857, 19.27], [1.873, 4.87, 21.513], [8.376, 8.368, 23.083], [3.126, 1.36, 23.091], [7.551, 1.473, 19.405], [5.958, 6.644, 19.86], [7.12, 4.875, 21.497], [1.914, 1.241, 19.371], [4.277, 10.11, 23.516], [8.479, 6.56, 19.379], [9.523, 10.118, 23.509], [8.373, 1.367, 23.08], [7.117, 1.368, 21.494], [3.117, 9.82, 19.139], [0.672, 8.386, 17.789], [9.845, 1.371, 21.696], [4.59, 1.361, 21.694], [4.284, 10.216, 16.265], [5.954, 3.079, 19.78], [4.595, 4.864, 21.703], [3.126, 8.359, 23.092], [8.461, 10.143, 19.532], [4.783, 6.417, 18.137], [8.373, 4.867, 23.083], [9.856, 10.124, 17.925], [5.707, 10.113, 21.983], [1.001, 1.008, 17.589], [8.982, 1.502, 17.849], [9.348, 7.023, 15.812], [1.87, 1.372, 21.506], [4.594, 8.361, 21.7], [6.158, 4.882, 17.782], [7.083, 6.619, 23.462], [4.285, 2.765, 16.062], [0.464, 6.618, 21.991], [5.712, 6.614, 21.988], [3.129, 4.861, 23.096], [9.912, 3.026, 16.824], [2.014, 10.114, 14.772], [5.932, 7.916, 14.622], [6.184, 1.33, 17.755], [9.044, 4.662, 17.682], [8.534, 3.134, 19.832], [7.262, 10.079, 14.339], [7.894, 2.357, 11.495], [3.621, 8.45, 14.962], [1.778, 7.295, 14.712], [6.249, 2.094, 13.551], [0.633, 6.599, 19.861], [5.812, 1.238, 15.417], [3.877, 6.749, 16.406], [2.384, 5.357, 15.498], [3.624, 4.569, 18.362], [7.751, 8.418, 15.937], [0.314, 8.891, 14.417], [8.855, 2.698, 15.296], [8.305, 1.599, 13.559], [8.743, 7.104, 10.524], [5.577, 2.73, 11.742], [2.474, 1.393, 15.993]]}, "notes_on_the_results": {"known_limit": "Where our DFT code holds a lanthanide's 4f shell in the core, it uses pslibrary's PAW files with an added f projector. That projector was set by agreement with VASP, so a repeat in VASP isn't wholly independent. "}, "run_times": ["melt and quench of 2 cells with the learned potential PET-MAD, 64 runs (163 atoms): 2,611 to 8,496 s each on 4 vCPUs (AMD EPYC, Intel Xeon).", "r²SCAN relaxation in our DFT code, 128 runs (163 atoms): 133 to 1,072 s each on 16 vCPUs (AMD EPYC, Intel Xeon).", "HSE06 single point in our DFT code, 4 runs (163 atoms): 507 to 1,267 s each on 16 vCPUs (AMD EPYC, Intel Xeon)."]}